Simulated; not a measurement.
{"formula": "BaSrIn2Sn2", "space_group": "P6_3/mmc", "property": "electric field gradients and quadrupole couplings", "method": {"name": "r²SCAN", "program": "dft", "known_error": "In our tests on 74 crystals, 83 quadrupole couplings of various elements lay typically 10% from the measured ones, and within 25% four times in five, though small ones can be far off."}, "notes": ["The gradients are for atoms at rest. Vzz is the tensor's principal value of largest size. A coupling is the size of eQVzz/h, for the isotope's tabulated quadrupole moment Q (Stone, IAEA, INDC(NDS)-0833, 2021).", "Spin–orbit coupling is left out, which can move the gradients at and beside In and Sn. In our tests it moved some heavy elements' by next to nothing, and Bi's in Bi₂Se₃ by over half."], "caution": "Some of these results are doubtful; see the notes after them.", "structure": {"cell": {"a": 4.868, "c": 19.354}, "sites": [["Ba", "2a", 0, 0, 0], ["Sr", "2b", 0, 0, 0.25], ["In", "4f", "1/3", "2/3", 0.1621], ["Sn", "4f", "1/3", "2/3", 0.6158]], "relaxed_in": "r²SCAN", "starting_structure": "a calculated one from the Open Quantum Materials Database"}, "values": {"sites": {"Ba": {"Vzz_1e21_V_per_m2": 2.48, "asymmetry": 0.0, "isotope": "137Ba", "quadrupole_coupling_size_MHz": 14.2, "highest_NQR_line_MHz": 7.08}, "Sr": {"Vzz_1e21_V_per_m2": 1.72, "asymmetry": 0.0, "isotope": "87Sr", "quadrupole_coupling_size_MHz": 12.7, "highest_NQR_line_MHz": 2.11}, "In": {"Vzz_1e21_V_per_m2": 5.04, "asymmetry": 0.0, "Vzz_axis": "along c", "isotope": "115In", "quadrupole_coupling_size_MHz": 94.1, "highest_NQR_line_MHz": 15.7}, "Sn": {"Vzz_1e21_V_per_m2": -10.0, "asymmetry": 0.0}}}, "ground_state": {"method": "r²SCAN", "program": "dft", "energy_above_hull_meV_per_atom": 0, "magnetic_order": "none"}, "notes_on_the_results": {"notes": ["By Löwdin's projections, In's p orbital along the axis of Vzz holds 0.67 electrons, and the two across it 0.71 each on average. These counts move charge from anions to cations, so they compare only between sites with like neighbours, and to about 0.03 electron. In our tests an imbalance of under 0.2 electron followed the gradient poorly.", "At Ba, Sr and Sn, a coarser mesh of k-points may change the gradient by up to a quarter, or by 0.04 × 10²¹ V/m² where it is small."]}, "run_times": {"this_property": ["r²SCAN single point with electric field gradients (12 atoms, 676 k-points): 16 s on 16 vCPUs (AMD EPYC).", "r²SCAN single point with electric field gradients (12 atoms, 300 k-points): 28 s on 4 vCPUs (AMD EPYC).", "r²SCAN single point (12 atoms, 300 k-points): 39 s on 4 vCPUs (AMD EPYC).", "Together these used 8.7 vCPU-minutes."]}}